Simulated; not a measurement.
{"formula": "BaAl2Cl8", "space_group": "P2/c", "property": "effective masses", "method": {"name": "r²SCAN+rVV10 without spin–orbit coupling or phonons, as the bare bands' conductivity masses, averaged over each edge's carriers at 300 K", "program": "The DFT code and BoltzTraP2 26.3.1", "known_error": "We have no test on bands as narrow as its holes', whose masses depend strongly on the functional, and whose real carriers often hop as small polarons, while in our tests the electrons' masses of 12 semiconductors were 8% off HSE06's."}, "notes": ["The layers lie in the bc plane.", "A carrier's mass is the harmonic mean over directions.", "The distance to the next band is the least at one k-point, among the states within 0.1 eV of the edge.", "Coordinates of k are in the reciprocal axes of the conventional cell.", "The remaining notes are on the crystal's structure and ground state.", "The gap of a halide in r²SCAN+rVV10 is typically 25 to 35% too narrow, by our tests."], "caution": "The crystal's structure or ground state is in some doubt; see the notes after the results.", "structure": {"cell": {"a": 7.541, "b": 7.114, "c": 12.41, "beta": 102.79}, "sites": [["Ba", "2e", 0, 0.1405, 0.25], ["Al", "4g", 0.2114, 0.2807, 0.947], ["Cl", "4g", 0.0728, 0.208, 0.602], ["Cl", "4g", 0.2602, 0.4441, 0.3897], ["Cl", "4g", 0.2929, 0.28, 0.1239], ["Cl", "4g", 0.3554, 0.0749, 0.8734]], "relaxed_in": "r²SCAN+rVV10", "starting_structure": "a calculated one from the Materials Project"}, "values": {"electron_mass_mₑ": 0.6, "electron_masses_by_direction_mₑ": {"at 3° from c": 0.45, "along b": 0.59, "at 3° from the normal to the bc plane": 0.91}, "electron_mass_within_layers_mₑ": 0.51, "electron_density_of_states_mass_mₑ": 0.57, "effective_density_of_conduction_states_at_300_K_per_cm3": 1.1e+19, "conduction_bottom_at": "Γ", "distance_to_the_next_conduction_band_eV": 0.21, "hole_mass_mₑ": 4.6, "hole_masses_by_direction_mₑ": {"at 5° from c": 2.7, "along b": 4.3, "at 5° from the normal to the bc plane": 23}, "hole_mass_within_layers_mₑ": 3.3, "hole_density_of_states_mass_mₑ": 4.8, "effective_density_of_valence_states_at_300_K_per_cm3": 2.6e+20, "valence_top_at": "zone-boundary point k = (0.5, 0, 0)", "distance_to_the_next_valence_band_eV": 0.0}, "ground_state": {"method": "r²SCAN+rVV10", "program": "dft", "energy_above_hull_meV_per_atom": 0, "magnetic_order": "none"}, "notes_on_the_results": {"notes": ["The remaining notes are on the crystal's structure and ground state.", "Learned potentials relaxed some other structures of this formula and put them higher, and DFT didn't calculate them, so one may still be lower."]}, "run_times": {"this_property": ["r²SCAN+rVV10 single point with band energies, 5 runs (22 atoms, 18 k-points): from 14 s (bands at 32 k-points) to 54 s (bands at 320 k-points) on 16 vCPUs (AMD EPYC), summing to 2.8 min.", "BoltzTraP2, band interpolation and Boltzmann transport (22 atoms, 16 bands, 468 irreducible k-points): 5 s on 4 vCPUs (AMD EPYC).", "Together these used 44 vCPU-minutes."]}}